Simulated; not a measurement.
{"formula": "InS", "space_group": "Pnnm", "property": "Seebeck coefficient against doping and temperature", "of": {"carriers": "electrons"}, "method": {"name": "Boltzmann equation at a constant relaxation time, on HSE06's bands with spin–orbit coupling, as our own script fitted them to its levels and r²SCAN's", "program": "The DFT code and BoltzTraP2 26.3.1", "known_error": "In our only tests with gaps over 1 eV in r²SCAN, on three oxides and TiCoSb, whose gaps reach 2.2 eV, it fell short of all 14 measured coefficients, typically by a third. Our checks add no k-points between the lines that a note describes, so a value can occasionally be off by several times what they show, above all where many bands cross near an edge, as in a supercell."}, "notes": ["Each mass is that of one parabolic band with as many electrons and the same conductivity or Seebeck coefficient.", "The values without an axis are for grains of all orientations side by side.", "While one sign of carrier conducts, the coefficient depends on how the relaxation time changes with energy, and not on its length. The second set of values has scattering in proportion to the density of states, which in doped crystals missed measurements by more, nearly always falling short, and sometimes had the wrong sign.", "Doping only moves the Fermi level in the static crystal's bands, which is crude at 10²¹ per cm³. Phonon drag and polarons are left out, and whether the crystal can be so doped or so heated isn't calculated.", "The remaining notes are on the crystal's structure and ground state.", "The gap in r²SCAN is typically 20 to 30% too narrow, by our tests."], "caution": "Some of these results are doubtful; see the notes after them.", "values": {"net_doping_per_cm3": [1e+18, 1e+19, 1e+20, 1e+21], "seebeck_coefficient_microvolt_per_K": {"300 K": [-437, -244, -88, null], "600 K": [-529, -333, -152, null], "900 K": [-588, -391, -205, -101]}, "seebeck_coefficient_with_scattering_by_density_of_states_microvolt_per_K": {"300 K": [-389, -198, -51, null], "600 K": [-475, -279, -104, 1], "900 K": [-526, -329, -143, -14]}, "seebeck_coefficient_by_axis_microvolt_per_K": {"a": {"300 K": [null, null, -96, -20], "600 K": [-541, -345, -164, -46], "900 K": [-598, -400, -211, -78]}, "b": {"300 K": [-434, -240, null, null], "600 K": [-519, -323, -140, null], "900 K": [-576, -378, -192, null]}, "c": {"300 K": [-441, -248, -94, -40], "600 K": [-540, -344, -165, -72], "900 K": [-604, -407, -221, -100]}}, "conductivity_over_relaxation_time_1e18_per_ohm_m_s": {"300 K": [0.075, 0.74, 6.8, 45], "600 K": [0.068, 0.68, 6.3, 45], "900 K": [0.062, 0.62, 5.8, 45]}, "conductivity_over_relaxation_time_by_axis_1e18_per_ohm_m_s": {"a": {"300 K": [null, null, 3.9, 29], "600 K": [0.039, 0.39, 3.8, 28], "900 K": [0.037, 0.37, 3.7, 27]}, "b": {"300 K": [0.13, 1.2, null, null], "600 K": [0.11, 1.1, 9.6, null], "900 K": [0.093, 0.92, 8.4, 58]}, "c": {"300 K": [0.06, 0.59, 5.7, 51], "600 K": [0.057, 0.57, 5.6, 51], "900 K": [0.055, 0.55, 5.4, 49]}}, "fermi_level_above_the_conduction_band_bottom_eV": {"300 K": [-0.07, 0.0, 0.11, 0.44], "600 K": [-0.19, -0.07, 0.08, 0.42], "900 K": [-0.34, -0.16, 0.05, 0.39]}, "conductivity_mass_in_electron_masses": {"300 K": [0.38, 0.38, 0.41, 0.62], "600 K": [0.41, 0.42, 0.45, 0.62], "900 K": [0.46, 0.46, 0.48, 0.63]}, "seebeck_mass_in_electron_masses": {"300 K": [0.65, 0.65, 0.67, null], "600 K": [0.66, 0.66, 0.67, null], "900 K": [0.7, 0.7, 0.72, 1.2]}, "highest_power_factor_over_relaxation_time_1e10_W_per_m_K2_s": {"300 K": null, "600 K": null, "900 K": 46}, "doping_at_that_power_factor_per_cm3": {"300 K": null, "600 K": null, "900 K": 1e+21}, "seebeck_coefficient_at_that_power_factor_microvolt_per_K": {"300 K": null, "600 K": null, "900 K": -101}, "with_a_coefficient_of_at_least_100_microvolt_per_K": {"highest_power_factor_over_relaxation_time_1e10_W_per_m_K2_s": {"600 K": null}, "doping_at_that_power_factor_per_cm3": {"600 K": null}, "seebeck_coefficient_at_that_power_factor_microvolt_per_K": {"600 K": null}}, "gap_of_these_bands_eV": 2.2}, "structure": {"cell": {"a": 4.706, "b": 10.657, "c": 3.964}, "sites": [["In", "4g", 0.124, 0.1194, 0], ["S", "4g", 0.0419, 0.6552, 0]], "relaxed_in": "r²SCAN", "starting_structure": "a measured one from the Crystallography Open Database"}, "ground_state": {"method": "r²SCAN", "program": "dft", "energy_above_hull_meV_per_atom": 0, "magnetic_order": "none"}, "notes_on_the_results": {"notes": ["The bands are r²SCAN's, corrected by a fit to HSE06's own levels at 49 k-points. Near the edges the fit misses a point that is left out of it by about 3 meV, on average.", "The bands have a gap of 2.20 eV.", "Within 0.3 eV of their bottom, the conduction bands have minima at a point near k = (0, 0.28, 0) (2 valleys). Here k is in the reciprocal axes of the conventional cell. Valleys with a barrier of under 15 meV between them count as one. Where two bands cross, the interpolation can make the crossing look like a valley.", "The sums count the calculated bands' states within 1.2 eV of the band edges, with BoltzTraP2's limit on the Fermi function's argument (fd._FD_XMAX) set to 60. For the second set, our script finds the mean squared velocity at each energy in bins of 0.005 meV, on up to eight randomly shifted k-meshes.", "BoltzTraP2 interpolated the bands from 1,037 k-points that symmetry leaves distinct, and misses further points near the edges by about 3 meV. The crystal's lattice planes lie up to 10.7 Å apart, so each k-point near a band edge was put on a line of 12 across the zone, at right angles to those planes. As a check, the sums were repeated with lines of half as many, and with a Fourier series that is smoother from one line to the next, each time with other random shifts. That changes the given tables of Seebeck coefficients and conductivities by 5% or less, with a coefficient's size taken as at least 86 μV/K and at most 500. Any that it changes by over 5%, or doesn't give, is null, as is an axis's coefficient wherever its conductivity is. So is any mass or power factor that rests on one, or itself changes by over 10%, or whose best doping isn't settled.", "The highest power factor is sought among the dopings of 10¹⁷ to 10²¹ per cm³ that give the coefficient the carriers' own sign, and leave the Fermi level within 0.5 eV of the gap. At 900 K it is still rising at one of those limits.", "The remaining notes are on the crystal's structure and ground state.", "Its volume ends 7% larger than in the measured structure from which it began, which is beyond the usual error."]}, "run_times": {"this_property": ["r²SCAN+SOC single point with band energies, 8 runs (8 atoms, 48 k-points): from 48 s (bands at 46 k-points) to 90 s (bands at 151 k-points) on 16 vCPUs, summing to 9.3 min.", "r²SCAN+SOC single point with band energies, 2 runs (8 atoms, 48 k-points, bands at 12 k-points): 35 to 58 s each on 4 vCPUs (Intel Xeon).", "Gaussian-process model of a hybrid's correction to the bands, 3 runs: 2 s each on 4 vCPUs (AMD EPYC), summing to 6 s.", "HSE06+SOC single point with band energies, 2 runs (8 atoms, 30 k-points, light settings): 6.7 min (bands at 16 k-points) and 9.8 min (bands at 21 k-points) on 16 vCPUs (Intel Xeon).", "BoltzTraP2, band interpolation and Boltzmann transport, 3 runs (8 atoms, 6 bands): from 21 s to 35 s (both of those: 1,037 irreducible k-points) on 4 vCPUs (AMD EPYC), summing to 87 s.", "BoltzTraP2, band interpolation and search for valleys (8 atoms, 6 bands, 351 irreducible k-points): 10 s on 4 vCPUs (AMD EPYC).", "Together these used 7.1 vCPU-hours."]}}